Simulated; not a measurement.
{"formula": "C12H15FN2O4", "space_group": "C2", "property": "spin–orbit splittings at the band edges", "method": {"name": "r²SCAN with spin–orbit coupling", "program": "dft", "known_error": "In our tests on 11 semiconductors with no atom heavier than tellurium, r²SCAN's split-off energies were typically 5% under the measured ones (in Carrier and Wei, arXiv:cond-mat/0403409), while its gaps are usually too narrow, and its spin splittings have had only one test against measurement (Sakano et al., arXiv:1205.3005)."}, "notes": ["The bands, and so the gap, were made self-consistent with spin–orbit coupling, with no atom moved.", "Coordinates of k are in the reciprocal axes of the conventional cell.", "The remaining notes are on the crystal's structure and ground state.", "In a crystal of molecules, the gap in r²SCAN+rVV10 was typically 35 to 45% narrower than by G₀W₀ in our tests."], "structure": {"cell": {"a": 19.921, "b": 8.346, "c": 6.781, "beta": 97.27}, "sites": [["C", "4c", 0.0029, 0, 0.2697], ["C", "4c", 0.0376, 0.7109, 0.2421], ["C", "4c", 0.0542, 0.8843, 0.2365], ["C", "4c", 0.0882, 0.2124, 0.2664], ["C", "4c", 0.1166, 0.9392, 0.2128], ["C", "4c", 0.1219, 0.4059, 0.7765], ["C", "4c", 0.1526, 0.5726, 0.8197], ["C", "4c", 0.1766, 0.6507, 0.6359], ["C", "4c", 0.2074, 0.5631, 0.9922], ["C", "4c", 0.2038, 0.1491, 0.2087], ["C", "4c", 0.2276, 0.092, 0.0199], ["C", "4c", 0.2477, 0.5959, 0.6128], ["H", "4c", 0.0108, 0.6846, 0.8453], ["H", "4c", 0.0102, 0.246, 0.6938], ["H", "4c", 0.0326, 0.673, 0.3938], ["H", "4c", 0.0707, 0.4113, 0.5095], ["H", "4c", 0.0764, 0.6368, 0.1883], ["H", "4c", 0.1104, 0.3536, 0.9162], ["H", "4c", 0.1115, 0.6486, 0.8609], ["H", "4c", 0.1337, 0.8592, 0.6674], ["H", "4c", 0.1435, 0.6139, 0.5019], ["H", "4c", 0.1574, 0.859, 0.1859], ["H", "4c", 0.1581, 0.3274, 0.7153], ["H", "4c", 0.1924, 0.5277, 0.1344], ["H", "4c", 0.19, 0.0798, 0.8902], ["H", "4c", 0.2024, 0.2797, 0.2105], ["H", "4c", 0.2495, 0.4661, 0.5908], ["O", "4c", 0.0562, 0.9691, 0.7077], ["O", "4c", 0.0598, 0.4122, 0.6465], ["O", "4c", 0.1033, 0.3553, 0.2918], ["O", "4c", 0.1787, 0.82, 0.6515], ["N", "4c", 0.0241, 0.1584, 0.2762], ["N", "4c", 0.134, 0.0981, 0.2246], ["F", "4c", 0.2324, 0.1661, 0.5585]], "relaxed_in": "r²SCAN+rVV10", "starting_structure": "a measured one from the Crystallography Open Database"}, "values": {"r²SCAN_gap_without_the_coupling_eV": 3.56, "r²SCAN_gap_with_the_coupling_eV": 3.56, "valence_top_at": "zone-boundary point k = (0, 0, 0.5)", "conduction_bottom_at": "zone-boundary point k = (1, 0, −0.5)", "valence_spin_splitting_meV": 0, "valence_spin_splitting_coefficient_α_eV_Å": "under 0.05", "conduction_spin_splitting_meV": 0, "conduction_spin_splitting_coefficient_α_eV_Å": "under 0.05"}, "ground_state": {"method": "r²SCAN+rVV10", "program": "dft", "energy_above_hull_meV_per_atom": 212, "magnetic_order": "none"}, "notes_on_the_results": {"notes": ["Without the coupling, neither edge is a threefold level that lies clear of the other bands, so no split-off energy is given.", "Spins at the valence edge: the band's two branches lie within 1 meV of each other. Near the zone-boundary point k = (0, 0, 0.5) they have no splitting that is linear in k, or one with a coefficient under 0.05 eV Å.", "Spins at the conduction edge: the band's two branches lie within 1 meV of each other. Near the zone-boundary point k = (1, 0, −0.5) they have no splitting that is linear in k, or one with a coefficient under 0.05 eV Å."]}, "run_times": {"this_property": ["r²SCAN single point, 2 runs (68 atoms): 14 s (24 k-points) and 24 s (75 k-points) on 16 vCPUs (Intel Xeon).", "r²SCAN single point with band energies, 2 runs (68 atoms, 24 k-points): 18 s (bands at 11 k-points) and 23 s (bands at 48 k-points) on 16 vCPUs.", "r²SCAN+SOC single point with band energies (68 atoms, 24 k-points, with a search for the band edges over many further k-points): 82 s on 16 vCPUs (AMD EPYC).", "Together these used 43 vCPU-minutes."]}}